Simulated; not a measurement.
{"formula": "Hf2ZrPd4Sb4", "space_group": "I-42m", "property": "spin–orbit splittings at the band edges", "method": {"name": "r²SCAN with spin–orbit coupling", "program": "dft", "known_error": "In our tests on 11 semiconductors with no atom heavier than tellurium, r²SCAN's split-off energies were typically 5% under the measured ones (in Carrier and Wei, arXiv:cond-mat/0403409), while its gaps are usually too narrow, and its spin splittings have had only one test against measurement (Sakano et al., arXiv:1205.3005)."}, "notes": ["The bands, and so the gap, were made self-consistent with spin–orbit coupling, with no atom moved.", "Coordinates of k are in the reciprocal axes of the conventional cell."], "caution": "The crystal's structure or ground state is in some doubt; see the notes after the results.", "structure": {"cell": {"a": 6.336, "c": 12.452}, "sites": [["Hf", "4d", 0, 0.5, 0.25], ["Zr", "2a", 0, 0, 0], ["Pd", "8i", 0.2407, 0.2407, 0.13], ["Sb", "4c", 0, 0.5, 0], ["Sb", "4e", 0, 0, 0.2606]], "relaxed_in": "r²SCAN", "starting_structure": "a calculated one from the Open Quantum Materials Database"}, "values": {"r²SCAN_gap_without_the_coupling_eV": 0.82, "r²SCAN_gap_with_the_coupling_eV": 0.8, "valence_top_at": "Γ", "conduction_bottom_at": "near k = (0.02, 0, 0.98)", "valence_split_off_energy_eV": 0.079, "valence_spin_splitting_meV": 0, "valence_spin_splitting_coefficient_α_eV_Å": 0.16, "conduction_spin_splitting_meV": 12, "conduction_spin_splitting_coefficient_α_eV_Å": 0.29}, "ground_state": {"method": "r²SCAN", "program": "dft", "energy_above_hull_meV_per_atom": 0, "magnetic_order": "none"}, "notes_on_the_results": {"notes": ["Without the coupling, the valence edge at Γ has three levels within 58 meV. With it, the second pair of levels there lies 31 meV lower than the first, and the third 111 meV lower. That fits one threefold level which the crystal field has split, with a split-off energy of 79 meV, though the levels' orbitals weren't examined.", "Without the coupling, the conduction edge isn't a threefold level that lies clear of the other bands, so it gets no split-off energy.", "Spins at the valence edge: the band's two branches lie within 1 meV of each other. Near Γ they part by 2αk, with a linear coefficient α of 0.16 eV Å across [0 0 1] and next to nothing along it. The two branches carry next to no spin.", "Spins at the conduction edge: the band's two branches lie 12 meV apart. The edge lies 0.023 Å⁻¹ from the zone-boundary point k = (0, 0, 1), where time reversal makes them meet, and 2.2 meV lower than the band there. Near that point they part by 2αk, with a linear coefficient α of 0.29 eV Å across [0 0 1] and next to nothing along it. The spins turn the opposite way to k as k goes round the point, in Dresselhaus's pattern. Their component along any one axis makes up at most 50% of their squared length, with each direction of k weighted by its splitting squared. Rashba's pattern makes up 0% of the spins' squared length, with the same weights.", "The remaining notes are on the crystal's structure and ground state.", "Without spin–orbit coupling, a narrow gap in r²SCAN of a compound of Sb, Te, Hg or Tl can be too wide as well as too narrow."]}, "run_times": {"this_property": ["r²SCAN+SOC single point with band energies (11 atoms, 75 k-points, with a search for the band edges over many further k-points): 56 s on 16 vCPUs (AMD EPYC)."]}}